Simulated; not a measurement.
{"formula": "YbB6", "space_group": "Pm-3m", "property": "a lanthanide's 4f levels, the gap with them, and whether a valence holds", "method": {"name": "r²SCAN+U on the 4f shell, starting from the crystal as relaxed in r²SCAN", "program": "our DFT code", "settings": {"U": 5, "valence": 2}, "run_in": "r²SCAN+U, with Yb²⁺ and U = 5 eV", "in_general": "The crystal is recalculated, unmoved, with U on the 4f electrons, their spins usually parallel, without spin–orbit coupling or multiplets. Gaps are mostly too narrow: at U = 5 eV, EuO gets 0.3 eV in its measured cell, against 0.9 measured (Steeneken, arXiv:1203.6771), and less if relaxed without U. Trivalent ions' 4f levels lie 1.5 to 2.5 eV too low against anions' states, which widens Ce³⁺'s gaps. Our DFT code or VASP gives the states and their weights on the 4f shell, and our own scripts steer the shell to its valence and read the levels from those weights.", "caveats": ["The U of 5 eV was chosen here among published values, partly by the measured gaps of the lanthanides' sesquioxides, which may have included this crystal.", "With a divalent lanthanide this gap also depends on the program, since VASP's gaps at the same U were 0.3 to 0.7 eV narrower in tests."]}, "values": {"band_gap_with_the_4f_electrons_by_r²SCAN+U_in_eV": 0, "position_of_the_highest_filled_4f_level_by_r²SCAN+U_in_eV": -0.9, "position_of_the_lowest_empty_4f_level_by_r²SCAN+U_in_eV": null, "whether_the_4f_shell_keeps_its_valence_in_r²SCAN+U": true}, "structure": {"cell": {"a": 4.111}, "sites": [["Yb", "1a", 0, 0, 0], ["B", "6f", 0.2006, 0.5, 0.5]], "relaxed_in": "r²SCAN", "starting_structure": "a calculated one from the Materials Project"}, "notes_on_the_results": {"notes": ["4f levels: our DFT code calculated the crystal again in r²SCAN+U, with U − J = 5 eV on Yb's 4f electrons, which are in the valence, without spin–orbit coupling and without moving an atom. It started Yb as Yb²⁺, 4f¹⁴.", "The shell keeps that count.", "The highest filled 4f level is centred 0.9 eV below the Fermi level.", "Band gap with the 4f electrons: none."]}, "run_times": {"this_calculation": ["Our DFT code, r²SCAN+U ground state and band edges (7 atoms, 256 k-points): 12 s on 16 vCPUs (AMD EPYC)."]}}